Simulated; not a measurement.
{"formula": "La2GaGe2", "space_group": "C2/m", "property": "plasma frequency and Fermi velocity", "method": {"name": "r²SCAN", "program": "The DFT code and BoltzTraP2 26.3.1", "known_error": "In our tests on 28 metals, its plasma frequencies missed the measured ones by 13% in the median and were mostly too high, most of all in the magnets Fe and FeSn, at 1.7 and 2.6 times the measured."}, "notes": ["BoltzTraP2 interpolated the bands from 4669 irreducible k-points. The sums over the Fermi surface are at 300 K, without spin–orbit coupling. The plasma frequency is Drude's, unscreened. All electrons are taken to have one mean free path λ, which isn't calculated. Correlations that make electrons heavier are left out."], "values": {"plasma_frequency_eV": 1.86, "rms_fermi_velocity_1e5_m_per_s": 3.79, "resistivity_times_mean_free_path_1e-16_ohm_m2": 57.8, "lowest_plasma_frequency_eV": 1.61, "highest_plasma_frequency_eV": 2.09, "resistivity_times_mean_free_path_along_best_axis_1e-16_ohm_m2": 46.9, "resistivity_times_mean_free_path_along_worst_axis_1e-16_ohm_m2": 74.7}, "structure": {"cell": {"a": 11.497, "b": 4.289, "c": 11.003, "beta": 111.1}, "sites": [["La", "4i", 0.0897, 0, 0.4101], ["La", "4i", 0.2982, 0, 0.8538], ["Ga", "4i", 0.4562, 0, 0.2046], ["Ge", "4i", 0.0612, 0, 0.9269], ["Ge", "4i", 0.3406, 0, 0.3578]], "relaxed_in": "r²SCAN", "starting_structure": "a calculated one from the Alexandria database"}, "ground_state": {"method": "r²SCAN", "program": "dft", "energy_above_hull_meV_per_atom": 17, "magnetic_order": "none"}, "notes_on_the_results": {"notes": ["The plasma frequency is 2.09 eV at 13° from [10−1], 1.84 at 10° from [101] and 1.61 along b, with a root mean square of 1.86. On their own k-mesh, these sums have 0.23 states per eV and atom at the Fermi level.", "The resistivity times λ is 46.9 × 10⁻¹⁶ Ω m² at 16° from c, 58.2 at 16° from the normal to the bc plane and 74.7 along b, with a harmonic mean of 57.8."]}, "run_times": {"this_property": ["r²SCAN single point with band energies, 10 runs (10 atoms, 180 k-points): from 12 s (bands at 82 k-points) to 98 s (bands at 2,334 k-points) on 16 vCPUs (AMD EPYC), summing to 7.3 min.", "BoltzTraP2, band interpolation and Boltzmann transport, 4 runs (10 atoms): from 2 s (4 bands, 82 irreducible k-points) to 16 s (6 bands, 1,713 irreducible k-points) on 4 vCPUs (AMD EPYC), summing to 25 s.", "BoltzTraP2, band interpolation and Boltzmann transport (10 atoms, 6 bands, 4,669 irreducible k-points): 50 s on 32 vCPUs (Intel Xeon).", "Together these used 2.4 vCPU-hours."]}}